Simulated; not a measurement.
{"formula": "AgRuO3", "space_group": "R-3", "property": "surface energy and band edges", "of": {"face": "(1 0 -1 4)", "termination": "O, with O at 0.45 Å and RuO at 0.72 Å beneath it as cut"}, "method": {"name": "r²SCAN on a slab, with HSE06 for the band edges that are marked so", "program": "dft", "known_error": "Magnets with a gap are untested, and on ten faces of other crystals ionisation energies were on average 0.8 eV too low in r²SCAN and 0.4 eV off in HSE06, and up to 1.7 and 1.1 too low."}, "notes": ["The slab was started in the crystal's magnetic order, and no other was tried at the face.", "The band edges are the crystal's own, and leave out the face's states in the gap.", "The moments are sizes, for each element's outermost atoms, however deep those lie. Each is within a sphere whose radius is about 0.4 of its atom's shortest bond, so a change in that bond at the face changes the value by that alone.", "The cut breaks 14.2 Ag–O (2.30 to 2.61 Å) and 4.7 Ru–O (1.97 Å) bonds per nm², for the two new faces together.", "The slab's atoms weren't shaken in DFT, so any distortion that orders the orbitals at the face may have been missed. In our tests with a U on six faces whose ions have a choice of orbitals, shaking lowered two surface energies, by 12 and 23%.", "The slab is bare and stoichiometric. A learned potential (PET-OMat) chose its cut and starting positions, from which r²SCAN relaxed it, with its middle held. A reconstruction may have been missed.", "The remaining notes are on the crystal's structure and ground state.", "r²SCAN can choose the wrong magnetic order, or give one to a crystal that really has none."], "caution": "The crystal's structure or ground state is in some doubt; see the notes after the results.", "structure": {"cell": {"a": 5.244, "c": 15.988}, "sites": [["Ag", "6c", 0, 0, 0.1382], ["Ru", "6c", 0, 0, 0.3377], ["O", "18f", 0.0065, 0.3843, 0.9334]], "relaxed_in": "r²SCAN", "starting_structure": "a calculated one from the Open Quantum Materials Database", "slab": {"atoms": 60, "thickness_A": 18.0, "surface_cell": {"a": 5.24, "b": 8.07, "gamma": 90.0}}}, "values": {"surface_energy_J_per_m2": 0.76, "ionisation_energy_eV": 5.76, "electron_affinity_eV": 5.19, "ionisation_energy_hse06_eV": 6.58, "electron_affinity_hse06_eV": 4.97, "gap_at_face_eV": 0.46, "empty_surface_states_below_conduction_bottom_eV": 0.11, "tensile_surface_stress_averaged_over_directions_N_per_m": 0.6, "outer_atoms_move_out_from_slab_middle_A": {"O": -0.1}, "moment_within_spheres_of_topmost_atoms_μB": {"Ru": 0.35}, "their_moment_within_spheres_in_the_crystal_μB": {"Ru": 1.34}}, "ground_state": {"method": "r²SCAN", "program": "dft", "energy_above_hull_meV_per_atom": 0, "magnetic_order": "antiferromagnetic"}, "notes_on_the_results": {"notes": ["Another cut of this face gives 0.82 J/m².", "The remaining notes are on the crystal's structure and ground state.", "Without a U, the gap in r²SCAN of a compound with moments on an open d shell can be several times too narrow.", "The ground state leaves out spin–orbit coupling, which is strong on Ru, and can change or remove the moments, and with them the order and any gap."]}, "run_times": {"this_property": ["The learned potential PET-OMat, first guess at the structure, which DFT may not use (10 atoms): 7 s on 4 vCPUs (AMD EPYC).", "The learned potential PET-OMat, screening and relaxations of candidate slabs, 3 runs (at most 96 atoms): from 84 s (1 face) to 5.5 min (13 faces) on 16 vCPUs (Intel Xeon), summing to 9.0 min.", "r²SCAN relaxation in a fixed cell, 10 runs (spin-polarised, cell with vacuum): from 16 s (20 atoms, 25 k-points, 6 steps) to 2.9 min (60 atoms, 15 k-points, 9 steps) on 16 vCPUs (AMD EPYC), summing to 17 min.", "r²SCAN single point, 14 runs (spin-polarised, cell with vacuum): from 12 s (20 atoms, 36 k-points) to 2.7 min (60 atoms, 24 k-points) on 16 vCPUs (AMD EPYC), summing to 15 min.", "r²SCAN single point, 4 runs (spin-polarised): from 19 s (20 atoms, 16 k-points, cell with vacuum) to 69 s (10 atoms, 288 k-points) on 4 vCPUs (AMD EPYC), summing to 3.3 min.", "r²SCAN single point with band energies, 5 runs (spin-polarised, cell with vacuum): from 22 s (30 atoms, 36 k-points, bands at 14 k-points) to 3.9 min (60 atoms, 24 k-points, bands at 29 k-points) on 16 vCPUs (AMD EPYC), summing to 13 min.", "r²SCAN single point with band energies, 2 runs (10 atoms, bands at 1 k-point, spin-polarised): 12 s (4×4×4 k-mesh) and 17 s (196 k-points) on 4 vCPUs (AMD EPYC).", "HSE06 single point with band energies (10 atoms, 4×4×4 k-mesh, bands at 4 k-points, spin-polarised): 45 s on 16 vCPUs (AMD EPYC).", "HSE06 single point, 5 runs (spin-polarised, cell with vacuum): from 71 s (20 atoms, 16 k-points) to 4.7 min (40 atoms, 8 k-points) on 16 vCPUs (AMD EPYC), summing to 16 min.", "Together these used 19 vCPU-hours.", "These runs were for 5 cuts of its faces together."]}}